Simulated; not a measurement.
{"formula": "Bi16O25", "space_group": "I-42m", "property": "band gap", "method": {"name": "HSE06, without phonons or spin–orbit coupling, but for the values that name the coupling", "program": "dft", "known_error": "We have no test on such magnets, and in our tests on 44 magnetic insulators of 3d metals HSE06 missed the measured gap by 0.7 eV on average."}, "notes": ["Whether the gap is direct is left open, since the calculated cell is nearly 2 copies of a smaller one, whose bands it folds together.", "That is with the moments along c, and is only an estimate, since a magnet's band edges may be other states in the two methods.", "The remaining notes are on the crystal's structure and ground state.", "r²SCAN can choose the wrong magnetic order, or give one to a crystal that really has none."], "caution": "The crystal's structure or ground state is in some doubt; see the notes after the results.", "values": {"band_gap_eV": 0.55, "gap_type": null, "least_direct_gap_eV": null, "band_gap_with_spin_orbit_eV": 0.55, "sizes_of_the_largest_moments_within_atomic_spheres_μB": {"O": 0.61}}, "structure": {"cell": {"a": 11.036, "c": 11.213}, "sites": [["Bi", "8i", 0.124, 0.124, 0.3741], ["Bi", "8i", 0.1313, 0.1313, 0.8849], ["Bi", "16j", 0.1287, 0.371, 0.6296], ["O", "2a", 0, 0, 0], ["O", "8f", 0.2968, 0, 0], ["O", "8g", 0.3009, 0, 0.5], ["O", "8i", 0.2444, 0.2444, 0.2941], ["O", "8i", 0.2465, 0.2465, 0.5483], ["O", "16j", 0.0017, 0.1992, 0.7547]], "relaxed_in": "r²SCAN", "starting_structure": "a calculated one from the Materials Project"}, "ground_state": {"method": "r²SCAN", "program": "dft", "energy_above_hull_meV_per_atom": 45, "band_gap_eV": 0.22, "band_gap_with_spin_orbit_eV": 0.22, "magnetic_order": "ferromagnetic"}, "notes_on_the_results": {"notes": ["Spin–orbit coupling doesn't change the gap in r²SCAN on this structure, and so is taken not to change HSE06's.", "The coupling changes the ground state's gap by at most a third, and on average narrows its direct gaps by under a third of the least one, so the bands are taken not to be inverted by it.", "The remaining notes are on the crystal's structure and ground state.", "The ground state's band edges weren't searched for again with spin–orbit coupling, so its gap with that may be too wide."]}, "run_times": {"this_property": ["HSE06 single point with band energies, 2 runs (41 atoms, 16 k-points, spin-polarised): 3.1 min (bands at 3 k-points) and 3.9 min (bands at 2 k-points) on 32 vCPUs."]}}